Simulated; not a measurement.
{"formula": "WO2", "space_group": "I4_1md", "property": "magnetic ground state among collinear orders", "method": {"name": "r²SCAN", "program": "dft", "known_error": "On oxides and halides that come out as metals without a U in our tests, it told rightly whether a magnet has a net moment or is an antiferromagnet in 25 of 44, and gave moments to 32 of 38 that have no magnetic order."}, "notes": ["The values leave out spin–orbit coupling."], "caution": "Some of these results are doubtful; see the notes after them.", "values": {"magnetic_order": "none", "kind_of_order_is_decided_in_this_method": true, "net_moment_μB_per_formula_unit": 0.0}, "structure": {"cell": {"a": 6.978, "c": 5.496}, "sites": [["W", "4a", 0, 0, 0], ["W", "4a", 0, 0, 0.4502], ["O", "8b", 0, 0.2063, 0.7158], ["O", "8b", 0, 0.2243, 0.2252]], "relaxed_in": "r²SCAN", "starting_structure": "a calculated one from the Materials Project"}, "ground_state": {"method": "r²SCAN", "program": "dft", "energy_above_hull_meV_per_atom": 35}, "notes_on_the_results": {"notes": ["The crystal's relaxation moved far from the starting structure.", "The crystal's relaxation began in space group P4_2/mnm with 6 atoms in the primitive cell, and didn't keep that symmetry.", "The crystal lies 35 meV per atom above another structure of this formula, one from the Materials Project in space group Pnma.", "No lower state came from starting with parallel or opposed spins."]}}